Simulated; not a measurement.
{"formula": "Tb3Fe5O12", "space_group": "Ia-3d", "property": "magnetic ground state among collinear orders", "method": {"name": "r²SCAN+U (U = 2.5 eV on Fe)", "program": "our DFT code", "known_error": "On oxides and halides with a U in our tests, it told rightly whether a magnet has a net moment or is an antiferromagnet in 158 of 184, missed measured ordered moments by 0.3 μB on average, and gave an order to 10 of 11 that really have none. Its competing phases and elements may have used any of our builds. Put on one zero, their energies agreed within 0.13 meV per atom in nine of ten, but about one magnetic run in fifty ended in another state."}, "notes": ["The moments are spins alone, and a site's is that within a sphere whose radius is about 0.4 of its atom's shortest bond.", "A label such as Fe1 counts that element's sites, in the structure's order.", "Tb is calculated as trivalent, with its 4f electrons held in the core, so their moment and levels are left out. Its PAW file is pslibrary's, regenerated with an added f projector that was set by agreement with VASP.", "Tb's filled 4f level can really lie above the anions' bands, and narrow the gap greatly.", "In our tests on oxides, the gap in r²SCAN with a U missed measured ones by 0.5 eV on average, and was about as often too wide as too narrow."], "caution": "Some of these results are doubtful; see the notes after them.", "structure": {"cell": {"a": 12.414}, "sites": [["Tb", "24c", 0.125, 0, 0.25], ["Fe", "16a", 0, 0, 0], ["Fe", "24d", 0.375, 0, 0.25], ["O", "96h", 0.0272, 0.0567, 0.6505]], "relaxed_in": "r²SCAN+U (U = 2.5 eV on Fe)", "starting_structure": "a measured one from the Crystallography Open Database"}, "values": {"magnetic_order_without_4f_moments": "ferrimagnetic", "kind_of_order_is_decided_in_this_method": true, "net_moment_without_4f_moments_μB_per_formula_unit": 5.0, "magnetisation_without_4f_moments_T": 0.24, "site_moments_without_4f_moments_μB": {"Fe1": -3.98, "Fe2": 3.71, "O": 0.07}, "list_of_orders": [{"order": "the ground state's order (spins opposed in all of the Fe1–Fe2 pairs at 3.48 Å, none of the Fe2–Fe2 pairs at 3.81 Å and none of the Fe1–Fe1 pairs at 5.39 Å)", "energy_meV_per_magnetic_atom": -185}, {"order": "spins opposed in 5/6 of the Fe1–Fe2 pairs at 3.48 Å, 1/4 of the Fe2–Fe2 pairs at 3.81 Å and 1/4 of the Fe1–Fe1 pairs at 5.39 Å", "energy_meV_per_magnetic_atom": -161}, {"order": "spins opposed in 3/4 of the Fe1–Fe2 pairs at 3.48 Å, half of the Fe2–Fe2 pairs at 3.81 Å and 5/8 of the Fe1–Fe1 pairs at 5.39 Å", "energy_meV_per_magnetic_atom": -151}, {"order": "parallel spins", "energy_meV_per_magnetic_atom": 0}]}, "ground_state": {"method": "r²SCAN+U", "program": "our DFT code", "energy_above_hull_meV_per_atom": 0}, "notes_on_the_results": {"notes": ["By their coarse meshes of k-points, the list's energies can be several meV off.", "Spins are opposed in all of the Fe1–Fe2 pairs at 3.47 Å and in none of the Fe2–Fe2 pairs at 3.80 Å.", "This is the lowest state found from 79 collinear starts. The list's distances and energies, per Fe, are from rougher runs with fewer k-points, on the structure relaxed from parallel spins. With the two compared states relaxed and with the full k-points, this state lies 191 meV per Fe below parallel spins. The list leaves out further states, from −149 up."]}}